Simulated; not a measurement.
{"formula": "Ca2Rh5InAs2", "space_group": "P4/mbm", "property": "electric field gradients and quadrupole couplings", "method": {"name": "r²SCAN", "program": "dft", "known_error": "In our tests on 74 crystals, 83 quadrupole couplings of various elements lay typically 10% from the measured ones, and within 25% four times in five, though small ones can be far off."}, "notes": ["The gradients are for atoms at rest. Vzz is the tensor's principal value of largest size. A coupling is the size of eQVzz/h, for the isotope's tabulated quadrupole moment Q (Stone, IAEA, INDC(NDS)-0833, 2021). A site's number counts its element's sites in the structure's order.", "Spin–orbit coupling is left out, which can move the gradients at and beside In. In our tests it moved some heavy elements' by next to nothing, and Bi's in Bi₂Se₃ by over half."], "caution": "Some of these results are doubtful; see the notes after them.", "structure": {"cell": {"a": 9.85, "c": 3.543}, "sites": [["Ca", "4g", 0.1732, 0.6732, 0], ["Rh", "2c", 0, 0.5, 0.5], ["Rh", "8j", 0.0691, 0.2139, 0.5], ["In", "2a", 0, 0, 0], ["As", "4g", 0.3744, 0.8744, 0]], "relaxed_in": "r²SCAN", "starting_structure": "a calculated one from the Alexandria database"}, "values": {"sites": {"Ca": {"Vzz_1e21_V_per_m2": -1.4, "asymmetry": 0.57, "isotope": "43Ca", "quadrupole_coupling_size_MHz": 1.38, "highest_NQR_line_MHz": 0.286}, "Rh1": {"Vzz_1e21_V_per_m2": 2.14, "asymmetry": 0.41}, "Rh2": {"Vzz_1e21_V_per_m2": 2.12, "asymmetry": 0.72}, "In": {"Vzz_1e21_V_per_m2": 1.78, "asymmetry": 0.0, "isotope": "115In", "quadrupole_coupling_size_MHz": 33.3, "highest_NQR_line_MHz": 5.55}, "As": {"Vzz_1e21_V_per_m2": -2.35, "asymmetry": 0.16, "Vzz_axis": "along c", "isotope": "75As", "quadrupole_coupling_size_MHz": 17.7, "highest_NQR_line_MHz": 8.88}}}, "ground_state": {"method": "r²SCAN", "program": "dft", "energy_above_hull_meV_per_atom": 22, "magnetic_order": "none"}, "notes_on_the_results": {"notes": ["At As, a coarser mesh of k-points changes the gradient by 6%.", "By Löwdin's projections, As's p orbital along the axis of Vzz holds 1.15 electrons, and the two across it 1.17 each on average. These counts move charge from anions to cations, so they compare only between sites with like neighbours, and to about 0.03 electron. In our tests an imbalance of under 0.2 electron followed the gradient poorly.", "At Ca, Rh1, Rh2 and In, a coarser mesh of k-points may change the gradient by up to a quarter, or by 0.04 × 10²¹ V/m² where it is small."]}, "run_times": {"this_property": ["r²SCAN single point with electric field gradients, 2 runs (20 atoms): 20 s (252 k-points) and 27 s (550 k-points) on 16 vCPUs (Intel Xeon).", "r²SCAN single point (20 atoms, 252 k-points): 16 s on 16 vCPUs (AMD EPYC).", "Together these used 17 vCPU-minutes."]}}